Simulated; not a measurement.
{"formula": "SrAuGa", "space_group": "Imm2", "property": "plasma frequency and Fermi velocity", "method": {"name": "r²SCAN", "program": "Our DFT code and BoltzTraP2 26.3.1", "known_error": "In our tests on 28 metals, its plasma frequencies missed the measured ones by 13% in the median and were mostly too high, most of all in the magnets Fe and FeSn, at 1.7 and 2.6 times the measured."}, "notes": ["BoltzTraP2 interpolated the bands from 591 irreducible k-points. The sums over the Fermi surface are at 300 K, without spin–orbit coupling. The plasma frequency is Drude's, unscreened. All electrons are taken to have one mean free path λ, which isn't calculated. Correlations that make electrons heavier are left out."], "caution": "The crystal's structure or ground state is in some doubt; see the notes after the results.", "values": {"plasma_frequency_eV": 3.64, "rms_fermi_velocity_1e5_m_per_s": 5.0, "resistivity_times_mean_free_path_1e-16_ohm_m2": 21.0, "lowest_plasma_frequency_eV": 2.18, "highest_plasma_frequency_eV": 4.99, "resistivity_times_mean_free_path_along_best_axis_1e-16_ohm_m2": 11.7, "resistivity_times_mean_free_path_along_worst_axis_1e-16_ohm_m2": 51.1}, "structure": {"cell": {"a": 4.601, "b": 7.833, "c": 7.952}, "sites": [["Sr", "2a", 0, 0, 0], ["Sr", "2b", 0, 0.5, 0.0883], ["Au", "4d", 0, 0.2166, 0.3837], ["Ga", "4d", 0, 0.3178, 0.7148]], "relaxed_in": "r²SCAN", "starting_structure": "a calculated one from the Open Quantum Materials Database"}, "ground_state": {"method": "r²SCAN", "program": "our DFT code", "energy_above_hull_meV_per_atom": 0, "magnetic_order": "none"}, "notes_on_the_results": {"notes": ["The plasma frequency is 4.99 eV along a, 3.18 along c and 2.18 along b, with a root mean square of 3.64. On their own k-mesh, these sums have 0.49 states per eV and atom at the Fermi level.", "The resistivity times λ is 11.7 × 10⁻¹⁶ Ω m² along a, 26.3 along c and 51.1 along b, with a harmonic mean of 21.0.", "The remaining notes are on the crystal's structure and ground state.", "Only estimates put some other structures of this formula higher, so one may still be lower. They rest partly on a stored DFT result in VASP's r²SCAN, shifted by a fit to the scale of our DFT code's r²SCAN, and partly on a structure that a learned potential relaxed, and DFT didn't."]}, "run_times": {"this_property": ["Our DFT code, r²SCAN single point with band energies (6 atoms, 320 k-points, bands at 89 k-points): 26 s on 4 vCPUs (AMD EPYC).", "Our DFT code, r²SCAN single point with band energies, 4 runs (6 atoms, 320 k-points): from 14 s (bands at 231 k-points) to 36 s (bands at 591 k-points) on 16 vCPUs (AMD EPYC), summing to 87 s.", "BoltzTraP2, band interpolation and Boltzmann transport, 3 runs (6 atoms, 3 bands): from 5 s (89 irreducible k-points) to 8 s (231 irreducible k-points) on 4 vCPUs (AMD EPYC), summing to 20 s.", "Together these used 26 vCPU-minutes."]}}